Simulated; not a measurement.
{"material": "Nb on β-Ga₂O₃(100)", "family": "contacts to zinc oxide and gallium oxide", "design": {"semiconductor": "beta-Ga2O3", "face": "(100)", "contact": "Nb"}, "name": "Nb on β-Ga₂O₃(100)", "semiconductor": "beta-Ga2O3", "semiconductor_face": "(100)", "contact": "Nb", "contact_structure": "bcc", "contact_space_group": "Im-3m", "spin": "none, so any magnetic order is left out", "terminating_element": null, "segregated_element": null, "method": "Periodic cells of alternating semiconductor and contact, each with two interfaces and its own orientation of the contact, which takes the strain. The learned potential PET-MAD chose each cell's endings and arrangement. The DFT code then relaxed all but the semiconductor's middle in r²SCAN (PAW, 480 eV). A barrier joins r²SCAN's Fermi level to the bulk's HSE06 band edges through the electrostatic potential in that middle. It and the interface energy are means of the cell's two interfaces. The interface energy is against the bulk semiconductor and the strained contact, whose strain energy is the learned potential's, at the chemical potentials given, which are in the middle of any range that is left free, and against the pure element for any added atoms. That with no reservoir has each cell at the potentials that favour it least, of those that the two crystals allow. A relaxation has settled once its forces are under 0.12 eV/Å and the next step promises under 0.03 eV, or once they are under 0.35 eV/Å and two steps have gained under 0.03 eV.", "check_against_measurements": {"summary": "This method failed its comparison with measurements on such contacts. Against published electron barriers of 28 contacts on ZnO and β-Ga₂O₃, it was 0.57 eV off (root mean square), and 0.28 eV too low on average. The difference between two contacts was 0.75 eV off, which is worse than the 0.25 eV of predicting none, as it makes barriers vary with the metal far more than measured ones do. Compounds and interface energies are unchecked. That comparison came before the search was made to favour stoichiometric faces, and a rerun of most of its cases was still worse than predicting none. The calculated gaps of ZnO and β-Ga₂O₃ are only 2.50 and 4.19 eV, against a measured 3.35 (as quoted in Allen's thesis, University of Canterbury, 2008) and 4.88 (as quoted by Mock et al., Physical Review B 96, 245205, 2017), so hole barriers are probably too low. So these values are this method's, and aren't known to be a real contact's.", "properties": {}}, "notes": ["every interface is clean and at 0 K; the search lets the outer 3 to 4 Å of each crystal mix, which for a reactive metal can take up most or all of the contact, as that may be only 11 Å thick", "the search is short and can miss the lowest arrangement, and the barriers have no image lowering or band bending", "the k-mesh is shifted to leave out the zone's centre, so states at a band's very edge aren't sampled; a negative barrier means that the Fermi level lies in the band, and its size is rough", "in choosing the cells, any more or less O than a stoichiometric face has was priced at whichever end of the semiconductor's range of chemical potentials favours it least"], "caution": "Some of these results are doubtful; see the notes after them.", "electron_barrier_eV": 0.16, "hole_barrier_eV": 4.03, "hse06_band_gap_eV": 4.19, "interface_energy_J_per_m2": -2.21, "interface_energy_with_no_reservoir_J_per_m2": 0.1, "values_are": "means over the cells", "cells_without_a_result": 0, "barrier_standard_error_eV": 0.21, "barrier_standard_error_is": "from the difference between a cell's two interfaces", "chemical_potentials_against_the_elements_eV": {"Ga": -2.61, "O": -1.74, "Nb": 0.0}, "cells": [{"contact_face": "(211)", "contact_strains_percent": [1.5, -2.4], "area_angstrom2": 52.9, "formula": "Ga46Nb39O77", "electron_barrier_eV": 0.13, "hole_barrier_eV": 4.06, "interface_energy_J_per_m2": -2.08, "rough_electron_barriers_at_the_semiconductors_upper_and_lower_faces_from_the_field_in_its_middle_eV": [0.38, -0.12], "k_mesh": [6, 4, 1], "largest_force_eV_per_angstrom": 0.101, "relaxation_settled": true, "thickest_mixed_layer_angstrom": 1.8, "contact_atoms": 39, "contact_atoms_over_3.6_angstrom_from_the_semiconductors": 20, "structure_from_the_learned_potential": {"lattice_angstrom": [[0.0, 5.808, 0.0], [-9.115, 0.0, 0.0], [-0.43, -1.888, 37.806]], "species": ["Nb", "Nb", "Nb", "Nb", "Nb", "Nb", "Nb", "Nb", "Ga", "Nb", "Nb", "O", "O", "O", "O", "Nb", "Nb", "O", "O", "O", "O", "O", "O", "O", "O", "Ga", "Ga", "Ga", "Ga", "Ga", "Ga", "O", "O", "O", "O", "O", "O", "Ga", "Ga", "Ga", "Ga", "Ga", "Ga", "O", "O", "O", "O", "O", "O", "O", "O", "O", "O", "O", "O", "Ga", "Ga", "Ga", "Ga", "Ga", "Ga", "O", "O", "O", "O", "O", "O", "Ga", "Ga", "Ga", "Ga", "Ga", "Ga", "O", "O", "O", "O", "O", "O", "O", "O", "O", "O", "O", "O", "Ga", "Ga", "Ga", "Ga", "Ga", "Ga", "O", "O", "O", "O", "O", "O", "Ga", "Ga", "Ga", "Ga", "Ga", "Ga", "O", "O", "O", "O", "O", "O", "O", "O", "O", "O", "O", "Ga", "O", "Ga", "Ga", "Ga", "Ga", "Ga", "O", "O", "O", "O", "O", "O", "Ga", "Ga", "Nb", "Nb", "O", "O", "O", "O", "Nb", "Ga", "O", "Nb", "Nb", "Nb", "Nb", "Nb", "Nb", "Nb", "Nb", "Nb", "Nb", "Nb", "Nb", "Nb", "Nb", "Nb", "Nb", "Nb", "Nb", "Nb", "Nb", "Nb", "Nb", "Nb", "Nb"], "cartesian_positions_angstrom": [[-6.071, 1.988, -16.66], [-1.518, 4.893, -16.666], [-1.517, 2.076, -16.519], [-6.073, 4.855, -16.426], [-3.623, 0.079, -15.286], [-8.521, 0.079, -15.288], [-8.443, 2.958, -15.236], [-3.7, 2.958, -15.23], [-6.072, 0.909, -14.287], [-1.516, 4.254, -13.663], [-1.516, 1.505, -13.511], [-2.937, -0.009, -13.252], [-0.092, -0.009, -13.254], [-3.104, 2.937, -13.164], [-9.039, 2.941, -13.171], [-7.506, 4.502, -13.131], [-4.641, 4.498, -13.132], [-6.074, 3.119, -12.657], [-6.074, 0.046, -12.524], [-1.517, 1.586, -11.156], [-1.517, 4.172, -11.131], [-4.346, 4.286, -11.012], [-7.803, 4.283, -11.011], [-7.691, 1.633, -10.887], [-4.462, 1.635, -10.886], [-6.077, 2.624, -10.837], [-0.016, 2.882, -10.76], [-3.021, 2.883, -10.763], [-1.517, -0.036, -10.117], [-7.633, 0.016, -9.997], [-4.518, 0.018, -9.997], [-6.075, 0.047, -9.041], [-0.062, 0.042, -9.01], [-2.973, 0.043, -9.011], [-6.077, 2.952, -8.959], [-0.043, 2.917, -8.873], [-2.993, 2.917, -8.875], [-4.559, 2.93, -7.878], [-7.593, 2.93, -7.876], [-1.519, 2.937, -7.771], [-6.076, 5.755, -7.053], [-3.031, 5.751, -7.039], [-0.006, 5.751, -7.039], [-4.556, 4.55, -7.041], [-7.595, 4.55, -7.04], [-1.518, 4.546, -6.932], [-4.559, 1.344, -6.926], [-7.592, 1.344, -6.926], [-1.518, 1.332, -6.87], [-3.054, 0.155, -5.067], [0.017, 0.155, -5.067], [-6.076, 0.15, -5.082], [-3.038, 2.77, -4.931], [0.0, 2.77, -4.931], [-6.076, 2.77, -4.931], [-1.519, 1.561, -4.864], [-7.596, 1.561, -4.864], [-4.557, 1.561, -4.864], [-3.038, 4.38, -4.054], [0.0, 4.38, -4.054], [-6.076, 4.38, -4.054], [-1.519, 4.423, -3.02], [-7.596, 4.423, -3.02], [-4.557, 4.423, -3.02], [-1.519, 1.426, -2.931], [-7.596, 1.426, -2.931], [-4.557, 1.426, -2.931], [0.0, 1.469, -1.897], [-6.076, 1.469, -1.897], [-3.038, 1.469, -1.897], [-1.519, 4.288, -1.087], [-7.596, 4.288, -1.087], [-4.557, 4.288, -1.087], [0.0, 3.079, -1.02], [-6.076, 3.079, -1.02], [-3.038, 3.079, -1.02], [0.0, 5.69, -0.913], [-6.076, 5.69, -0.913], [-3.038, 5.69, -0.913], [-1.519, 4.504, 0.913], [-7.596, 4.504, 0.913], [-4.557, 4.504, 0.913], [-1.519, 1.308, 1.02], [-7.596, 1.308, 1.02], [-4.557, 1.308, 1.02], [0.0, 0.099, 1.087], [-6.076, 0.099, 1.087], [-3.038, 0.099, 1.087], [-1.519, 2.918, 1.897], [-7.596, 2.918, 1.897], [-4.557, 2.918, 1.897], [0.0, 2.961, 2.931], [-6.076, 2.961, 2.931], [-3.038, 2.961, 2.931], [0.0, 5.772, 3.02], [-6.076, 5.772, 3.02], [-3.038, 5.772, 3.02], [-7.596, 0.006, 4.054], [-4.557, 0.006, 4.054], [-1.519, 0.006, 4.054], [0.0, 2.826, 4.864], [-6.076, 2.826, 4.864], [-3.038, 2.826, 4.864], [-7.596, 1.616, 4.931], [-4.557, 1.616, 4.931], [-1.519, 1.616, 4.931], [-7.571, 4.239, 5.089], [-4.583, 4.23, 5.088], [-1.517, 4.229, 5.059], [-0.002, 3.07, 6.864], [-3.057, 5.642, 6.891], [-3.022, 3.029, 6.894], [-6.083, 3.017, 6.967], [-9.103, 5.643, 6.965], [-1.536, 4.449, 7.018], [-6.088, 5.668, 7.096], [-4.581, 4.417, 7.07], [-7.57, 4.438, 7.073], [-9.064, 1.467, 7.693], [-3.121, 1.402, 7.759], [-6.025, 1.446, 8.011], [-1.498, 1.483, 8.852], [-1.51, 4.412, 8.944], [-7.674, 1.497, 8.973], [-4.473, 1.559, 8.992], [-4.449, 4.417, 8.994], [-7.733, 4.221, 9.034], [-2.152, 3.036, 10.001], [-1.129, 5.811, 10.112], [-7.826, 2.996, 10.339], [-4.408, 4.596, 10.797], [-5.921, 3.091, 10.918], [-2.926, 0.254, 10.91], [-5.692, 0.323, 11.06], [-0.534, 2.899, 11.053], [-4.247, 1.863, 11.275], [-8.791, 5.169, 12.021], [-7.764, 1.627, 12.314], [-1.813, 3.11, 12.783], [-2.124, 0.177, 12.868], [-6.3, 0.268, 12.93], [-6.557, 3.247, 12.99], [-8.746, 1.355, 14.174], [-4.168, 4.159, 14.182], [-4.198, 1.319, 14.277], [-8.821, 4.279, 14.479], [-1.982, 5.113, 15.656], [-6.462, 5.111, 15.692], [-1.962, 2.218, 15.596], [-6.505, 2.21, 15.708], [-4.222, 0.238, 17.047], [-8.784, 0.26, 17.065], [-4.22, 3.152, 17.034], [-8.793, 3.141, 17.096], [-6.499, 1.201, 18.415], [-1.954, 1.21, 18.402], [-6.498, 4.091, 18.453], [-1.957, 4.117, 18.403], [-8.776, 2.145, 19.819], [-4.233, 2.146, 19.828], [-8.786, 5.052, 19.784], [-4.225, 5.047, 19.779]]}, "structure_relaxed_in_r2scan": {"lattice_angstrom": [[0.0, 5.808, 0.0], [-9.115, 0.0, 0.0], [-0.456, -1.775, 37.632]], "species": ["Nb", "Nb", "Nb", "Nb", "Nb", "Nb", "Nb", "Nb", "Ga", "Nb", "Nb", "O", "O", "O", "O", "Nb", "Nb", "O", "O", "O", "O", "O", "O", "O", "O", "Ga", "Ga", "Ga", "Ga", "Ga", "Ga", "O", "O", "O", "O", "O", "O", "Ga", "Ga", "Ga", "Ga", "Ga", "Ga", "O", "O", "O", "O", "O", "O", "O", "O", "O", "O", "O", "O", "Ga", "Ga", "Ga", "Ga", "Ga", "Ga", "O", "O", "O", "O", "O", "O", "Ga", "Ga", "Ga", "Ga", "Ga", "Ga", "O", "O", "O", "O", "O", "O", "O", "O", "O", "O", "O", "O", "Ga", "Ga", "Ga", "Ga", "Ga", "Ga", "O", "O", "O", "O", "O", "O", "Ga", "Ga", "Ga", "Ga", "Ga", "Ga", "O", "O", "O", "O", "O", "O", "O", "O", "O", "O", "O", "Ga", "O", "Ga", "Ga", "Ga", "Ga", "Ga", "O", "O", "O", "O", "O", "O", "Ga", "Ga", "Nb", "Nb", "O", "O", "O", "O", "Nb", "Ga", "O", "Nb", "Nb", "Nb", "Nb", "Nb", "Nb", "Nb", "Nb", "Nb", "Nb", "Nb", "Nb", "Nb", "Nb", "Nb", "Nb", "Nb", "Nb", "Nb", "Nb", "Nb", "Nb", "Nb", "Nb"], "cartesian_positions_angstrom": [[-6.062, 2.032, -16.534], [-1.514, 4.918, -16.656], [-1.506, 2.083, -16.551], [-6.069, 4.862, -16.366], [-3.594, 0.097, -15.208], [-8.555, 0.098, -15.204], [-8.458, 2.976, -15.182], [-3.688, 2.956, -15.19], [-6.073, 0.912, -14.192], [-1.516, 4.325, -13.58], [-1.518, 1.461, -13.48], [-2.992, 0.013, -13.135], [-0.047, 0.018, -13.13], [-3.089, 2.963, -13.08], [-9.059, 2.964, -13.074], [-7.506, 4.516, -13.085], [-4.646, 4.505, -13.089], [-6.079, 3.144, -12.596], [-6.072, 0.034, -12.431], [-1.52, 1.592, -11.101], [-1.52, 4.189, -11.091], [-4.372, 4.268, -10.933], [-7.781, 4.269, -10.929], [-7.678, 1.652, -10.813], [-4.476, 1.653, -10.815], [-6.077, 2.68, -10.799], [-0.011, 2.887, -10.776], [-3.027, 2.887, -10.773], [-1.52, -0.022, -10.084], [-7.624, 0.026, -9.979], [-4.531, 0.026, -9.984], [-6.076, 0.04, -8.985], [-0.059, 0.044, -8.972], [-2.982, 0.042, -8.974], [-6.077, 2.949, -8.897], [-0.047, 2.921, -8.851], [-2.993, 2.921, -8.85], [-4.55, 2.934, -7.865], [-7.605, 2.934, -7.866], [-1.52, 2.944, -7.768], [-6.077, 5.745, -7.043], [-3.032, 5.749, -7.034], [-0.009, 5.749, -7.033], [-4.552, 4.544, -6.984], [-7.603, 4.544, -6.985], [-1.52, 4.544, -6.893], [-4.557, 1.342, -6.891], [-7.598, 1.342, -6.891], [-1.52, 1.335, -6.846], [-3.052, 0.165, -5.031], [0.014, 0.165, -5.031], [-6.076, 0.16, -5.045], [-3.038, 2.77, -4.931], [0.0, 2.77, -4.931], [-6.076, 2.77, -4.931], [-1.519, 1.561, -4.864], [-7.596, 1.561, -4.864], [-4.557, 1.561, -4.864], [-3.038, 4.38, -4.054], [0.0, 4.38, -4.054], [-6.076, 4.38, -4.054], [-1.519, 4.423, -3.02], [-7.596, 4.423, -3.02], [-4.557, 4.423, -3.02], [-1.519, 1.426, -2.931], [-7.596, 1.426, -2.931], [-4.557, 1.426, -2.931], [0.0, 1.469, -1.897], [-6.076, 1.469, -1.897], [-3.038, 1.469, -1.897], [-1.519, 4.288, -1.087], [-7.596, 4.288, -1.087], [-4.557, 4.288, -1.087], [0.0, 3.079, -1.02], [-6.076, 3.079, -1.02], [-3.038, 3.079, -1.02], [0.0, 5.69, -0.913], [-6.076, 5.69, -0.913], [-3.038, 5.69, -0.913], [-1.519, 4.504, 0.913], [-7.596, 4.504, 0.913], [-4.557, 4.504, 0.913], [-1.519, 1.308, 1.02], [-7.596, 1.308, 1.02], [-4.557, 1.308, 1.02], [0.0, 0.099, 1.087], [-6.076, 0.099, 1.087], [-3.038, 0.099, 1.087], [-1.519, 2.918, 1.897], [-7.596, 2.918, 1.897], [-4.557, 2.918, 1.897], [0.0, 2.961, 2.931], [-6.076, 2.961, 2.931], [-3.038, 2.961, 2.931], [0.0, 5.772, 3.02], [-6.076, 5.772, 3.02], [-3.038, 5.772, 3.02], [-7.596, 0.006, 4.054], [-4.557, 0.006, 4.054], [-1.519, 0.006, 4.054], [0.0, 2.826, 4.864], [-6.076, 2.826, 4.864], [-3.038, 2.826, 4.864], [-7.596, 1.616, 4.931], [-4.557, 1.616, 4.931], [-1.519, 1.616, 4.931], [-7.577, 4.228, 5.045], [-4.584, 4.219, 5.044], [-1.516, 4.218, 5.012], [-0.003, 3.066, 6.826], [-3.06, 5.64, 6.832], [-3.023, 3.032, 6.852], [-6.083, 3.014, 6.92], [-9.095, 5.65, 6.919], [-1.532, 4.459, 6.995], [-6.089, 5.665, 7.061], [-4.579, 4.414, 7.099], [-7.569, 4.435, 7.084], [-9.062, 1.468, 7.694], [-3.123, 1.391, 7.731], [-6.041, 1.441, 8.002], [-1.511, 1.488, 8.791], [-1.52, 4.412, 8.888], [-7.671, 1.495, 8.941], [-4.478, 1.563, 8.933], [-4.428, 4.427, 8.984], [-7.728, 4.178, 8.988], [-2.149, 3.041, 9.962], [-1.096, 5.8, 10.068], [-7.83, 3.009, 10.372], [-4.383, 4.644, 10.812], [-5.911, 3.114, 10.886], [-2.887, 0.288, 10.84], [-5.688, 0.354, 11.009], [-0.541, 2.851, 10.99], [-4.248, 1.874, 11.283], [-8.766, 5.208, 11.958], [-7.732, 1.667, 12.205], [-1.858, 3.162, 12.752], [-2.107, 0.169, 12.836], [-6.307, 0.298, 12.903], [-6.523, 3.255, 12.958], [-8.715, 1.343, 14.157], [-4.178, 4.164, 14.159], [-4.166, 1.288, 14.25], [-8.779, 4.26, 14.384], [-1.954, 5.116, 15.558], [-6.448, 5.135, 15.661], [-1.93, 2.209, 15.483], [-6.468, 2.244, 15.651], [-4.217, 0.29, 16.972], [-8.748, 0.315, 16.985], [-4.215, 3.183, 16.975], [-8.757, 3.205, 17.021], [-6.489, 1.288, 18.36], [-1.949, 1.259, 18.29], [-6.494, 4.163, 18.39], [-1.941, 4.148, 18.277], [-8.786, 2.244, 19.737], [-4.228, 2.222, 19.738], [-8.786, 5.155, 19.704], [-4.237, 5.143, 19.696]]}}, {"contact_face": "(211)", "contact_strains_percent": [1.5, -2.4], "area_angstrom2": 52.9, "formula": "Ga49Nb40O83", "electron_barrier_eV": 0.19, "hole_barrier_eV": 4.0, "interface_energy_J_per_m2": -2.33, "rough_electron_barriers_at_the_semiconductors_upper_and_lower_faces_from_the_field_in_its_middle_eV": [0.52, -0.14], "k_mesh": [6, 4, 1], "largest_force_eV_per_angstrom": 0.1, "relaxation_settled": true, "thickest_mixed_layer_angstrom": 0.4, "contact_atoms": 40, "contact_atoms_over_3.6_angstrom_from_the_semiconductors": 20, "structure_from_the_learned_potential": {"lattice_angstrom": [[0.0, 5.808, 0.0], [-9.115, 0.0, 0.0], [-4.254, 0.728, 39.987]], "species": ["Nb", "Nb", "Nb", "Nb", "Nb", "Nb", "Nb", "Nb", "Nb", "O", "O", "Nb", "Nb", "Nb", "O", "O", "O", "O", "O", "O", "O", "Ga", "Ga", "O", "Ga", "O", "Ga", "Ga", "Ga", "O", "O", "O", "O", "O", "O", "Ga", "Ga", "Ga", "Ga", "Ga", "Ga", "O", "O", "O", "O", "O", "O", "O", "O", "O", "O", "O", "O", "Ga", "Ga", "Ga", "Ga", "Ga", "Ga", "O", "O", "O", "O", "O", "O", "Ga", "Ga", "Ga", "Ga", "Ga", "Ga", "O", "O", "O", "O", "O", "O", "O", "O", "O", "O", "O", "O", "Ga", "Ga", "Ga", "Ga", "Ga", "Ga", "O", "O", "O", "O", "O", "O", "Ga", "Ga", "Ga", "Ga", "Ga", "Ga", "O", "O", "O", "O", "O", "O", "O", "O", "O", "O", "O", "O", "Ga", "Ga", "Ga", "Ga", "Ga", "Ga", "O", "O", "O", "O", "O", "O", "Ga", "Ga", "Ga", "Ga", "Ga", "Ga", "O", "O", "O", "O", "O", "O", "O", "O", "Ga", "O", "O", "O", "Nb", "Nb", "Nb", "O", "Nb", "Nb", "Nb", "Nb", "Nb", "Nb", "Nb", "Nb", "Nb", "Nb", "Nb", "Nb", "Nb", "Nb", "Nb", "Nb", "Nb", "Nb", "Nb", "Nb", "Nb", "Nb", "Nb", "Nb", "Nb"], "cartesian_positions_angstrom": [[-8.422, 3.736, -16.225], [-3.755, 0.822, -16.203], [-8.416, 0.829, -16.188], [-3.786, 3.723, -16.194], [-6.095, 5.791, -15.106], [-6.125, 2.886, -15.059], [-1.61, 5.742, -14.591], [-1.557, 2.84, -14.461], [-8.198, 4.527, -13.464], [-6.157, 4.36, -13.515], [-6.114, 1.391, -13.504], [-4.102, 1.47, -13.415], [-4.123, 4.425, -13.41], [-8.117, 1.455, -13.382], [-2.721, 0.018, -12.91], [-0.257, 2.953, -12.799], [-2.805, 2.94, -12.784], [-4.581, 1.631, -11.149], [-7.588, 1.635, -11.149], [-4.584, 4.229, -11.13], [-7.6, 4.224, -11.126], [-2.925, 2.934, -10.791], [-6.079, 2.938, -10.781], [-1.493, 1.639, -10.804], [-0.088, 2.952, -10.764], [-1.504, 4.244, -10.776], [-7.599, 0.027, -10.118], [-4.563, 0.034, -10.109], [-1.521, 0.044, -9.935], [-6.084, 0.045, -9.092], [-3.112, 0.064, -9.013], [-9.042, 0.062, -9.008], [-6.078, 2.902, -8.915], [-3.083, 2.907, -8.896], [-9.063, 2.907, -8.872], [-1.52, 2.931, -7.881], [-4.565, 2.938, -7.82], [-7.579, 2.938, -7.805], [-6.076, 5.766, -7.048], [-9.104, 5.754, -7.048], [-3.05, 5.756, -7.048], [-1.521, 4.562, -7.065], [-4.576, 4.553, -6.995], [-7.574, 4.554, -6.982], [-1.521, 1.345, -6.926], [-4.578, 1.342, -6.9], [-7.572, 1.34, -6.892], [-3.033, 0.151, -5.081], [-0.007, 0.151, -5.081], [-6.073, 0.156, -5.063], [-3.038, 2.77, -4.931], [0.0, 2.77, -4.931], [-6.076, 2.77, -4.931], [-1.519, 1.561, -4.864], [-7.596, 1.561, -4.864], [-4.557, 1.561, -4.864], [-3.038, 4.38, -4.054], [0.0, 4.38, -4.054], [-6.076, 4.38, -4.054], [-1.519, 4.423, -3.02], [-7.596, 4.423, -3.02], [-4.557, 4.423, -3.02], [-1.519, 1.426, -2.931], [-7.596, 1.426, -2.931], [-4.557, 1.426, -2.931], [0.0, 1.469, -1.897], [-6.076, 1.469, -1.897], [-3.038, 1.469, -1.897], [-1.519, 4.288, -1.087], [-7.596, 4.288, -1.087], [-4.557, 4.288, -1.087], [0.0, 3.079, -1.02], [-6.076, 3.079, -1.02], [-3.038, 3.079, -1.02], [0.0, 5.69, -0.913], [-6.076, 5.69, -0.913], [-3.038, 5.69, -0.913], [-1.519, 4.504, 0.913], [-7.596, 4.504, 0.913], [-4.557, 4.504, 0.913], [-1.519, 1.308, 1.02], [-7.596, 1.308, 1.02], [-4.557, 1.308, 1.02], [0.0, 0.099, 1.087], [-6.076, 0.099, 1.087], [-3.038, 0.099, 1.087], [-1.519, 2.918, 1.897], [-7.596, 2.918, 1.897], [-4.557, 2.918, 1.897], [0.0, 2.961, 2.931], [-6.076, 2.961, 2.931], [-3.038, 2.961, 2.931], [0.0, 5.772, 3.02], [-6.076, 5.772, 3.02], [-3.038, 5.772, 3.02], [-7.596, 0.006, 4.054], [-4.557, 0.006, 4.054], [-1.519, 0.006, 4.054], [0.0, 2.826, 4.864], [-6.076, 2.826, 4.864], [-3.038, 2.826, 4.864], [-7.596, 1.616, 4.931], [-4.557, 1.616, 4.931], [-1.519, 1.616, 4.931], [-7.598, 4.232, 5.061], [-4.549, 4.233, 5.059], [-1.524, 4.234, 5.064], [-6.073, 3.047, 6.878], [0.002, 3.04, 6.888], [-3.043, 3.044, 6.896], [-6.072, 5.65, 6.961], [-0.004, 5.653, 6.981], [-3.041, 5.641, 7.039], [-7.598, 4.45, 7.046], [-4.566, 4.441, 7.039], [-1.512, 4.441, 7.043], [-6.072, 1.453, 7.811], [-0.002, 1.453, 7.846], [-3.036, 1.464, 7.86], [-7.578, 1.438, 8.865], [-4.572, 1.502, 8.899], [-1.518, 1.505, 8.906], [-7.589, 4.316, 8.999], [-1.491, 4.32, 9.004], [-4.595, 4.338, 9.014], [-3.035, 4.465, 9.949], [-6.105, 4.3, 10.071], [-9.092, 4.293, 10.064], [-7.615, 1.408, 10.772], [-4.624, 1.394, 10.79], [-1.436, 1.39, 10.824], [-3.031, 0.241, 10.894], [-9.062, 0.11, 10.961], [-6.144, 2.692, 10.996], [-9.088, 2.683, 10.98], [-6.085, 0.067, 11.107], [-3.058, 2.929, 11.068], [-4.6, 1.587, 12.749], [-1.485, 1.38, 12.855], [-3.399, 3.197, 12.907], [-7.122, 1.284, 13.539], [-6.872, 4.345, 13.605], [-0.159, 4.234, 13.691], [-5.49, 5.77, 13.702], [-1.448, 5.612, 14.029], [-5.761, 2.804, 13.979], [-3.463, 5.779, 14.167], [-1.131, 2.646, 14.333], [-7.993, 4.382, 15.328], [-7.918, 1.467, 15.411], [-3.529, 4.167, 15.476], [-3.504, 1.351, 15.664], [-1.169, 0.476, 16.796], [-5.783, 0.47, 16.813], [-5.766, 3.362, 16.906], [-1.207, 3.388, 16.985], [-8.018, 5.378, 18.211], [-3.51, 5.348, 18.265], [-8.003, 2.476, 18.236], [-3.525, 2.444, 18.335], [-5.777, 4.408, 19.682], [-1.204, 4.399, 19.612], [-5.784, 1.496, 19.687], [-1.19, 1.484, 19.624], [-3.536, 3.461, 21.031], [-8.008, 3.456, 21.013], [-3.535, 0.56, 21.041], [-8.008, 0.554, 21.008], [-1.217, 2.49, 22.271], [-5.777, 2.495, 22.542], [-1.212, 5.383, 22.256], [-5.788, 5.391, 22.519]]}, "structure_relaxed_in_r2scan": {"lattice_angstrom": [[0.0, 5.808, 0.0], [-9.115, 0.0, 0.0], [-4.291, 0.711, 39.921]], "species": ["Nb", "Nb", "Nb", "Nb", "Nb", "Nb", "Nb", "Nb", "Nb", "O", "O", "Nb", "Nb", "Nb", "O", "O", "O", "O", "O", "O", "O", "Ga", "Ga", "O", "Ga", "O", "Ga", "Ga", "Ga", "O", "O", "O", "O", "O", "O", "Ga", "Ga", "Ga", "Ga", "Ga", "Ga", "O", "O", "O", "O", "O", "O", "O", "O", "O", "O", "O", "O", "Ga", "Ga", "Ga", "Ga", "Ga", "Ga", "O", "O", "O", "O", "O", "O", "Ga", "Ga", "Ga", "Ga", "Ga", "Ga", "O", "O", "O", "O", "O", "O", "O", "O", "O", "O", "O", "O", "Ga", "Ga", "Ga", "Ga", "Ga", "Ga", "O", "O", "O", "O", "O", "O", "Ga", "Ga", "Ga", "Ga", "Ga", "Ga", "O", "O", "O", "O", "O", "O", "O", "O", "O", "O", "O", "O", "Ga", "Ga", "Ga", "Ga", "Ga", "Ga", "O", "O", "O", "O", "O", "O", "Ga", "Ga", "Ga", "Ga", "Ga", "Ga", "O", "O", "O", "O", "O", "O", "O", "O", "Ga", "O", "O", "O", "Nb", "Nb", "Nb", "O", "Nb", "Nb", "Nb", "Nb", "Nb", "Nb", "Nb", "Nb", "Nb", "Nb", "Nb", "Nb", "Nb", "Nb", "Nb", "Nb", "Nb", "Nb", "Nb", "Nb", "Nb", "Nb", "Nb", "Nb", "Nb"], "cartesian_positions_angstrom": [[-8.435, 3.728, -16.213], [-3.803, 0.815, -16.198], [-8.426, 0.83, -16.186], [-3.819, 3.704, -16.197], [-6.141, 5.754, -15.1], [-6.14, 2.853, -15.084], [-1.608, 5.728, -14.588], [-1.566, 2.839, -14.431], [-8.231, 4.525, -13.511], [-6.194, 4.329, -13.456], [-6.123, 1.378, -13.453], [-4.129, 1.47, -13.439], [-4.171, 4.441, -13.432], [-8.1, 1.476, -13.395], [-2.692, 0.002, -12.896], [-0.231, 2.946, -12.74], [-2.811, 2.938, -12.744], [-4.583, 1.647, -11.088], [-7.586, 1.641, -11.095], [-4.588, 4.239, -11.084], [-7.599, 4.225, -11.049], [-2.924, 2.936, -10.803], [-6.078, 2.952, -10.759], [-1.487, 1.652, -10.746], [-0.072, 2.955, -10.754], [-1.498, 4.232, -10.722], [-7.595, 0.036, -10.083], [-4.561, 0.043, -10.088], [-1.52, 0.044, -9.934], [-6.076, 0.052, -9.042], [-3.106, 0.061, -8.979], [-9.047, 0.064, -8.97], [-6.077, 2.911, -8.878], [-3.082, 2.914, -8.874], [-9.06, 2.912, -8.838], [-1.521, 2.934, -7.886], [-4.56, 2.942, -7.814], [-7.577, 2.944, -7.79], [-6.073, 5.765, -7.047], [-9.105, 5.75, -7.044], [-3.046, 5.752, -7.045], [-1.521, 4.552, -7.014], [-4.574, 4.55, -6.952], [-7.572, 4.555, -6.939], [-1.522, 1.348, -6.894], [-4.574, 1.345, -6.87], [-7.571, 1.342, -6.862], [-3.033, 0.158, -5.05], [-0.007, 0.159, -5.051], [-6.072, 0.164, -5.032], [-3.038, 2.77, -4.931], [0.0, 2.77, -4.931], [-6.076, 2.77, -4.931], [-1.519, 1.561, -4.864], [-7.596, 1.561, -4.864], [-4.557, 1.561, -4.864], [-3.038, 4.38, -4.054], [0.0, 4.38, -4.054], [-6.076, 4.38, -4.054], [-1.519, 4.423, -3.02], [-7.596, 4.423, -3.02], [-4.557, 4.423, -3.02], [-1.519, 1.426, -2.931], [-7.596, 1.426, -2.931], [-4.557, 1.426, -2.931], [0.0, 1.469, -1.897], [-6.076, 1.469, -1.897], [-3.038, 1.469, -1.897], [-1.519, 4.288, -1.087], [-7.596, 4.288, -1.087], [-4.557, 4.288, -1.087], [0.0, 3.079, -1.02], [-6.076, 3.079, -1.02], [-3.038, 3.079, -1.02], [0.0, 5.69, -0.913], [-6.076, 5.69, -0.913], [-3.038, 5.69, -0.913], [-1.519, 4.504, 0.913], [-7.596, 4.504, 0.913], [-4.557, 4.504, 0.913], [-1.519, 1.308, 1.02], [-7.596, 1.308, 1.02], [-4.557, 1.308, 1.02], [0.0, 0.099, 1.087], [-6.076, 0.099, 1.087], [-3.038, 0.099, 1.087], [-1.519, 2.918, 1.897], [-7.596, 2.918, 1.897], [-4.557, 2.918, 1.897], [0.0, 2.961, 2.931], [-6.076, 2.961, 2.931], [-3.038, 2.961, 2.931], [0.0, 5.772, 3.02], [-6.076, 5.772, 3.02], [-3.038, 5.772, 3.02], [-7.596, 0.006, 4.054], [-4.557, 0.006, 4.054], [-1.519, 0.006, 4.054], [0.0, 2.826, 4.864], [-6.076, 2.826, 4.864], [-3.038, 2.826, 4.864], [-7.596, 1.616, 4.931], [-4.557, 1.616, 4.931], [-1.519, 1.616, 4.931], [-7.598, 4.224, 5.033], [-4.549, 4.225, 5.032], [-1.526, 4.226, 5.036], [-6.071, 3.045, 6.857], [-0.003, 3.04, 6.865], [-3.042, 3.04, 6.876], [-6.07, 5.652, 6.933], [-0.007, 5.655, 6.948], [-3.039, 5.647, 6.998], [-7.598, 4.452, 7.042], [-4.563, 4.441, 7.038], [-1.512, 4.44, 7.042], [-6.067, 1.449, 7.815], [-0.012, 1.448, 7.845], [-3.036, 1.457, 7.868], [-7.584, 1.438, 8.836], [-4.569, 1.495, 8.888], [-1.52, 1.498, 8.899], [-7.591, 4.311, 8.966], [-1.495, 4.321, 8.979], [-4.588, 4.334, 8.983], [-3.037, 4.445, 9.946], [-6.102, 4.303, 10.048], [-9.091, 4.292, 10.045], [-7.605, 1.399, 10.754], [-4.614, 1.402, 10.814], [-1.441, 1.393, 10.854], [-3.034, 0.233, 10.864], [-9.065, 0.11, 10.921], [-6.142, 2.693, 10.954], [-9.076, 2.678, 10.936], [-6.095, 0.088, 11.023], [-3.059, 2.908, 11.046], [-4.636, 1.553, 12.76], [-1.464, 1.378, 12.828], [-3.363, 3.333, 12.896], [-7.096, 1.294, 13.557], [-6.842, 4.338, 13.583], [-0.122, 4.265, 13.69], [-5.464, 5.727, 13.758], [-1.435, 5.611, 14.018], [-5.732, 2.796, 13.927], [-3.442, 5.786, 14.15], [-1.112, 2.657, 14.332], [-7.955, 4.374, 15.351], [-7.906, 1.479, 15.433], [-3.512, 4.181, 15.525], [-3.481, 1.391, 15.638], [-1.153, 0.516, 16.85], [-5.746, 0.47, 16.83], [-5.723, 3.377, 16.91], [-1.184, 3.407, 16.952], [-7.982, 5.417, 18.19], [-3.523, 5.372, 18.266], [-7.974, 2.51, 18.194], [-3.518, 2.468, 18.299], [-5.782, 4.411, 19.685], [-1.199, 4.466, 19.545], [-5.775, 1.494, 19.696], [-1.2, 1.535, 19.56], [-3.572, 3.465, 20.981], [-8.033, 3.471, 20.972], [-3.568, 0.55, 21.014], [-8.047, 0.56, 20.993], [-1.272, 2.497, 22.189], [-5.829, 2.463, 22.503], [-1.273, 5.415, 22.182], [-5.842, 5.361, 22.484]]}}], "notes_on_the_results": {"notes": ["in cells 1 and 2 one or more of the contact's atoms have at least four O neighbours, as in their oxide, which the mixed layer's thickness can miss; the barrier is that of this reacted interface", "in cells 1 and 2 the two interfaces together hold much more O than the semiconductor's formula gives, as the search could add and remove atoms; a real contact with less O to draw on could have another barrier", "at electron barriers under 0.31 eV the Fermi level is inside r²SCAN's own conduction band, whose electrons may hold the barrier up", "in 1 of its 2 cells the two crystals have mixed, so the interface isn't abrupt: the barrier there is that of the mixed layer found, and not of the contact's own crystal and face, and the interface energy includes the heat of that reaction, as far as this thin cell and short search let it go", "the search could add or remove atoms at the chemical potentials given, as if from a reservoir, and the interface energy includes what that gained; had the two crystals been their only source, with pure elements left over, the same cells would give 0.10 J/m², or less if those elements reacted in turn", "the valence edge is the highest level on the k-mesh, without spin–orbit coupling, so the gap and the hole barrier may be a little over this method's converged values"]}, "run_times": ["structure search with the learned potential PET-MAD, 5 runs (162 to 219 atoms): 579 to 1,177 s each on 16 vCPUs (AMD EPYC, Intel Xeon).", "r²SCAN relaxation, 2 runs (162 to 172 atoms): 295 to 331 s each on 16 vCPUs (AMD EPYC, Intel Xeon).", "r²SCAN single point (162 atoms): 1,746 s on 16 vCPUs (AMD EPYC).", "r²SCAN single point (172 atoms): 228 s on 16 vCPUs (Intel Xeon)."]}